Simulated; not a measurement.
{"formula": "KHgCoCl5", "space_group": "C2/c", "property": "effective masses", "method": {"name": "r²SCAN+U+rVV10 without spin–orbit coupling or phonons, as the bare bands' conductivity masses, averaged over each edge's carriers at 300 K", "program": "The DFT code and BoltzTraP2 26.3.1", "known_error": "We have no test on magnets, whose masses depend strongly on the functional and the U."}, "notes": ["A carrier's mass is the harmonic mean over directions.", "The distance to the next band is the least at one k-point, among the states within 0.1 eV of the edge.", "Spin–orbit coupling on its heavy atoms can change the masses markedly.", "The moments are held in their order, which a real crystal may have lost at 300 K. Another order, even of nearly the same energy, can halve or double a heavy mass.", "Values are capped at 50 mₑ. A heavier mass is only rough, and the interpolation's noise can make it far too light.", "These masses can depend strongly on the U, and with the same U two codes differed by a quarter in one of our tests. Real carriers in such a crystal may hop as small polarons, which are left out.", "The remaining notes are on the crystal's structure and ground state.", "In our tests on five chlorides and bromides, the gap in r²SCAN with a U was up to 1.5 eV too narrow.", "r²SCAN+U+rVV10 can choose the wrong magnetic order, or give one to a crystal that really has none."], "values": {"electron_mass_mₑ": 0.87, "electron_masses_by_direction_mₑ": {"at 13° from c": 0.59, "along b": 0.98, "at 13° from the normal to the bc plane": 1.4}, "electron_density_of_states_mass_mₑ": 0.85, "effective_density_of_conduction_states_at_300_K_per_cm3": 2e+19, "distance_to_the_next_conduction_band_of_its_spin_eV": 0.36, "hole_mass_mₑ": 2.6, "hole_masses_by_direction_mₑ": {"at 7° from a": 1.2, "at 7° from the normal to the ab plane": 3.2, "along b": "over 50"}, "hole_density_of_states_mass_mₑ": 2.9, "effective_density_of_valence_states_at_300_K_per_cm3": 1.2e+20, "distance_to_the_next_valence_band_of_its_spin_eV": 0.06}, "structure": {"cell": {"a": 8.693, "b": 11.793, "c": 8.97, "beta": 111.66}, "sites": [["K", "4e", 0, 0.3564, 0.25], ["Hg", "4a", 0, 0, 0], ["Co", "4e", 0, 0.6832, 0.25], ["Cl", "4e", 0, 0.0917, 0.25], ["Cl", "8f", 0.1291, 0.2091, 0.622], ["Cl", "8f", 0.1746, 0.4276, 0.9502]], "relaxed_in": "r²SCAN+U+rVV10 (U = 2.3 eV on Co)", "starting_structure": "a calculated one from the Alexandria database"}, "ground_state": {"method": "r²SCAN+U+rVV10", "program": "dft", "energy_above_hull_meV_per_atom": 41, "magnetic_order": "antiferromagnetic"}, "notes_on_the_results": {"notes": ["Holes: 1.18 mₑ at 7° from a, 3.23 at 7° from the normal to the ab plane and 71 along b, with a harmonic mean of 2.57. Their density-of-states mass, with all bands and valleys, is 2.85 mₑ. At the edge's own wavevector, the next band of its spin lies 0.22 eV lower. Among the states within 0.1 eV of the edge, that vertical distance falls to about 0.06 eV.", "The magnetic cell is twice as large as the crystal's primitive cell. That folds the bands, so the next band can be the same one, brought from another wavevector."]}, "run_times": {"this_property": ["r²SCAN+U+rVV10 single point with band energies, 7 runs (32 atoms, 48 k-points, spin-polarised): from 62 s (bands at 24 k-points) to 6.2 min (bands at 172 k-points) on 16 vCPUs, summing to 29 min.", "BoltzTraP2, band interpolation and Boltzmann transport (32 atoms, 20 bands, 412 irreducible k-points): 5 s on 4 vCPUs (AMD EPYC).", "Together these used 7.6 vCPU-hours."]}}